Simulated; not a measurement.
{"fragment": "cyclo[CH2CH2CH2CH2CH2CH2]", "formula": "C6H12", "face": "CsCl-type RuSi(110)", "about": "Part of a network of reactions for the thermal atomic layer deposition of RuSi on itself. The slab was cut from the crystal at rev-vdW-DF2's lattice (a = 2.931 Å), and is 6.3 Å thick, with its lowest 50% of atoms held and Ru and Si outermost. In rev-vdW-DF2 it had the lowest surface energy of 8 endings of 5 low-index faces that aren't polar, each in its smallest cell, at chemical potentials midway between those of the film's equilibria with its two neighbouring solids. In rev-vdW-DF2's tests of this slab with Cl, CO and an adatom, a finer k-mesh than the energies' moved an energy of adsorption by up to 0.03 eV (1.5%), a wider cell (where the site was the same) by 0.02 eV (1.1%), and more held layers by 0.04 eV (2.2%), where the percentages are of those energies' mean size. The film is taken to be this form of the crystal, though it may grow in another, or be amorphous.", "method": "Plane-wave PAW DFT. rev-vdW-DF2 made the structures and vibrations, from starts that learned potentials proposed, and r²SCAN+rVV10, optB88-vdW and RPBE are single points on those structures. optB88-vdW is close kin to rev-vdW-DF2, so their agreement shows little, and RPBE has no dispersion, so it binds large fragments too weakly. A star marks what is adsorbed. Each fragment is alone in its cell on a clean face, where a film that grows is crowded and rough. Energies are electronic, with no zero-point energy unless they say so. The slab is Ru32Si32, with its lowest 32 atoms held, in a cell of 0.97 nm² by 25 Å, with a dipole correction. Its k-mesh is 2×2 shifted for structures and 3×3 for energies, which are extrapolated from a Gaussian smearing of 0.2 eV. Each energy had a search for lower electronic states. rev-vdW-DF2's also tested for a magnet, and the other methods have spin only where it found one. Free molecules and solids were relaxed in rev-vdW-DF2 too, in cells and meshes of their own, and each method has one cutoff for them and the slab. Atoms count as bonded within 1.22 times the sum of their covalent radii plus 0.1 Å, and hollows of different stacking aren't told apart. Wavenumbers are with the slab held still, so by the reduced mass the stretch of a bond to one of its atoms is too low, by up to about half where that atom is much the lighter.", "search": "The learned potential PET-MAD relaxed 112 starts, which were made by docking it at random sites. It then tried 96 changes to the lowest. Another learned potential relaxed 144 more starts. DFT relaxed 5 of the proposed structures.", "known_errors": ["Against 9 binding energies of H, O and small molecules on Ru, Rh and Ir, derived from measurements, the mean absolute error was 0.33 eV (29% of the mean size) in rev-vdW-DF2, 0.49 (43%) in r²SCAN+rVV10, 0.33 (29%) in optB88-vdW and 0.29 (25%) in RPBE. In rev-vdW-DF2, all of them were too strong. RPBE's error is mostly that of NH₃ and two alkanes, which it binds too weakly or not at all. In rev-vdW-DF2, 7 differences between them of over 0.2 eV (0.61 on average) were 25% off, and 100% had the right sign. So rev-vdW-DF2 missed our pass mark (0.2 eV and 25%, with differences under 50% off and 85% right in sign). Trends between faces are barely tested. No measured case had a halogen, a precursor or a large ligand, or was on Mo or a compound.", "A random 75 early fragments were searched again, about three times as hard and from another seed. In rev-vdW-DF2 that found a state over 0.1 eV lower (3% of a mean formation energy) in 6 of them, by at most 0.8 eV. The larger ones among them had had about 50 to 65 starts on PET-MAD, where later ones have 112."], "adsorption_energy_eV": {"reaction": "cyclo[CH2CH2CH2CH2CH2CH2](g) → cyclo[CH2CH2CH2CH2CH2CH2]*", "rev-vdW-DF2": -0.56, "r²SCAN+rVV10": -0.65, "optB88-vdW": -0.64, "RPBE": 0.38, "range": "1.03 eV, 185% of their mean size (0.09 eV without RPBE)", "signs": "differ, but only by RPBE's"}, "formation_energy_eV": {"reaction": "6 CH4(g) → cyclo[CH2CH2CH2CH2CH2CH2]* + 6 H2(g)", "rev-vdW-DF2": 3.25, "r²SCAN+rVV10": 3.7, "optB88-vdW": 3.19, "RPBE": 5.09, "range": "1.90 eV, 50% of their mean size (0.51 eV without RPBE)", "signs": "agree"}, "desorption": {"about": "Whole, by detailed balance with an ideal gas, assuming that every collision sticks with no barrier, on 15 sites a nm². It may react sooner. The adsorbate's atoms vibrate harmonically on a rigid slab, with imaginary modes and those under 50 cm⁻¹ raised to that, which understates the entropy of what is loosely bound.", "°C": [200, 300, 400], "rev-vdW-DF2_zero_point_change_on_adsorbing_eV": -0.05, "free_energy_of_adsorption_at_10_Pa_eV": {"rev-vdW-DF2": [0.55, 0.78, 1.01], "r²SCAN+rVV10": [0.46, 0.69, 0.92], "optB88-vdW": [0.47, 0.7, 0.93]}, "log10_rate_constant_per_s": {"rev-vdW-DF2": [9.8, 10.8, 11.4], "r²SCAN+rVV10": [8.9, 10.0, 10.7], "optB88-vdW": [9.0, 10.1, 10.8], "range": [0.9, 0.8, 0.7]}, "unbound_at_this_structure_or_too_weakly_bound_for_a_rate_in": ["RPBE"]}, "in_rev-vdW-DF2": {"bonded": "no bond to the slab", "bonds_to_the_slab_Å": "none, and the nearest contact is 2.21 Å", "own_bonds_Å": {"C1–C4": 1.52, "C4–C7": 1.53, "C7–C10": 1.53, "C10–C13": 1.53, "C1–C16": 1.53, "C13–C16": 1.53}, "bader_charge_e": 0.01, "bader_charges_e": {"C1": 0.03, "C4": 0.04, "C7": 0.03, "C10": 0.05, "C13": 0.04, "C16": 0.05}, "work_function_eV": {"clean": 5.14, "with_it": 4.47}, "largest_move_of_a_slab_atom_Å": 0.06, "wavenumbers_cm-1": "35 42 52 79 97 109 244 247 376 424 430 512 757 763 790 852 854 874 875 1005 1016 1019 1022 1082 1093 1126 1186 1221 1240 1247 1283 1300 1306 1315 1338 1339 1358 1366 1419 1425 1425 1440 2569 2592 2892 2902 2903 2910 2934 2951 2953 2960 2961 2963", "poses_and_their_eV_above_it_on_the_structures_mesh": [["no bond to the slab", 0.0], ["no bond to the slab", 0.06]], "structure_Å": "C1 0.00 0.00 3.19; H2 -1.00 -0.42 3.38; H3 0.17 -0.15 2.08; C4 0.04 1.50 3.47; H5 -0.22 1.67 4.53; H6 -0.72 2.03 2.87; C7 1.43 2.08 3.21; H8 1.46 3.16 3.42; H9 1.65 1.98 2.10; C10 2.53 1.33 3.97; H11 2.39 1.52 5.05; H12 3.52 1.73 3.70; C13 2.47 -0.18 3.70; H14 2.76 -0.36 2.65; H15 3.23 -0.70 4.31; C16 1.08 -0.77 3.95; H17 0.85 -0.73 5.03; H18 1.06 -1.83 3.66"}, "run_times": ["a search for a fragment's poses with the learned potential PET-MAD (82 atoms): 672 s on 16 vCPUs (AMD EPYC).", "relaxations with a learned potential, and not DFT (82 atoms): 29 s on one shared H100.", "rev-vdW-DF2 relaxation of a slab, 6 runs (64 to 82 atoms): 22 to 234 s each on 16 vCPUs (AMD EPYC, Intel Xeon).", "rev-vdW-DF2 single point on a slab, with a search for lower electronic states, 3 runs (64 to 82 atoms): 13 to 220 s each on 16 vCPUs (AMD EPYC).", "r²SCAN+rVV10 single point on a slab, with a search for lower electronic states, 2 runs (64 to 82 atoms): 79 to 85 s each on 16 vCPUs (AMD EPYC).", "optB88-vdW single point on a slab, with a search for lower electronic states, 2 runs (64 to 82 atoms): 22 to 32 s each on 16 vCPUs (AMD EPYC).", "RPBE single point on a slab, with a search for lower electronic states, 2 runs (64 to 82 atoms): 19 to 23 s each on 16 vCPUs (AMD EPYC).", "rev-vdW-DF2 force constants of an adsorbate by finite differences in the DFT code, 3 runs (82 atoms): 402 to 470 s each on 16 vCPUs (AMD EPYC)."]}